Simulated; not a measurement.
{"formula": "Hf2ZrIrAu2Al3", "space_group": "Amm2", "property": "electric field gradients and quadrupole couplings", "method": {"name": "r²SCAN", "program": "dft", "known_error": "These runs use's own PAW data, which differ from the ground state's."}, "notes": ["The gradients are for atoms at rest. Vzz is the tensor's principal value of largest size. A coupling is the size of eQVzz/h, for the isotope's tabulated quadrupole moment Q (Stone, IAEA, INDC(NDS)-0833, 2021). A site's number counts its element's sites in the structure's order.", "Spin–orbit coupling is left out, which can move the gradients at and beside Hf, Ir and Au. In our tests it moved some heavy elements' by next to nothing, and Bi's in Bi₂Se₃ by over half."], "caution": "Some of these results are doubtful; see the notes after them.", "structure": {"cell": {"a": 4.111, "b": 11.684, "c": 6.7}, "sites": [["Hf", "4d", 0, 0.2039, 0], ["Zr", "2a", 0, 0, 0.3853], ["Ir", "2a", 0, 0, 0.8], ["Au", "4e", 0.5, 0.1686, 0.2952], ["Al", "2b", 0.5, 0, 0.0374], ["Al", "4e", 0.5, 0.1196, 0.6753]], "relaxed_in": "r²SCAN", "starting_structure": "a calculated one from the Open Quantum Materials Database"}, "values": {"sites": {"Hf": {"Vzz_1e21_V_per_m2": -10.9, "asymmetry": 0.42, "isotope": "177Hf", "quadrupole_coupling_size_MHz": 891, "highest_NQR_line_MHz": 188}, "Zr": {"Vzz_1e21_V_per_m2": -4.7, "asymmetry": 0.62, "isotope": "91Zr", "quadrupole_coupling_size_MHz": 20.0, "highest_NQR_line_MHz": 5.63}, "Ir": {"Vzz_1e21_V_per_m2": -13.5, "asymmetry": 0.06, "isotope": "191Ir", "quadrupole_coupling_size_MHz": 266, "highest_NQR_line_MHz": 133}, "Au": {"Vzz_1e21_V_per_m2": -10.9, "asymmetry": 0.24, "Vzz_axis": "along a", "isotope": "197Au", "quadrupole_coupling_size_MHz": 145, "highest_NQR_line_MHz": 73.1}, "Al1": {"Vzz_1e21_V_per_m2": -1.52, "asymmetry": 0.09, "isotope": "27Al", "quadrupole_coupling_size_MHz": 5.38, "highest_NQR_line_MHz": 1.61}, "Al2": {"Vzz_1e21_V_per_m2": -1.22, "asymmetry": 0.22, "isotope": "27Al", "quadrupole_coupling_size_MHz": 4.34, "highest_NQR_line_MHz": 1.29}}}, "ground_state": {"method": "r²SCAN", "program": "dft", "energy_above_hull_meV_per_atom": 0, "magnetic_order": "none"}, "notes_on_the_results": {"notes": ["By Löwdin's projections in the DFT code, Au's d orbitals hold 9.43 electrons, and dxy + dx²−y² − (dxz + dyz)/2 − dz² is +0.01, with z along the axis of Vzz. These counts move charge from anions to cations, so they compare only between sites with like neighbours, and to about 0.03 electron. A positive imbalance makes Vzz more positive, but uneven p orbitals, which aren't counted, often outweigh it.", "The gradient at Au is less sure than the known error says. Those of linear gold(I) were 11 to 38% too small, and those of square-planar gold(III) up to 1.9 mm/s off, most of all where the measured one is near zero.", "The gradient at Ir is less sure than the known error says.", "At Hf, Zr, Ir, Al1 and Al2, a coarser mesh of k-points may change the gradient by up to a quarter, or by 0.04 × 10²¹ V/m² where it is small."]}, "run_times": {"this_property": ["r²SCAN single point with electric field gradients (9 atoms, 2,448 k-points): 2.4 min on 4 vCPUs (Intel Xeon).", "r²SCAN single point with electric field gradients on a coarser k-mesh as a check (9 atoms, 1,152 k-points): 2.4 min on 4 vCPUs (Intel Xeon).", "r²SCAN single point (9 atoms, 540 k-points): 61 s on 4 vCPUs (AMD EPYC).", "Together these used 23 vCPU-minutes."]}}